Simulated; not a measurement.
{"fragment": "C2H2", "formula": "C2H2", "face": "tetragonal WSi₂(112)", "about": "Part of a network of reactions for the thermal atomic layer deposition of WSi2 on itself. The slab was cut from the crystal at rev-vdW-DF2's lattice (a = 3.226, c = 7.858 Å), and is 8.4 Å thick, with its lowest 57% of atoms held and Si outermost. In rev-vdW-DF2 it had the lowest surface energy of 19 endings of 9 low-index faces that aren't polar, each in its smallest cell, at chemical potentials midway between those of the film's equilibria with its two neighbouring solids. In rev-vdW-DF2's tests of this slab with Cl, CO and an adatom, a finer k-mesh than the energies' moved an energy of adsorption by up to 0.005 eV (0.3%), a wider cell (where the site was the same) by 0.04 eV (2.4%), and more held layers by 0.09 eV (5.5%), where the percentages are of those energies' mean size. Its outer atoms shift off their symmetric places, in patterns that lie within 0.02 eV a cell of one another. The film is taken to be this form of the crystal, though it may grow in another, or be amorphous.", "method": "Plane-wave PAW DFT. rev-vdW-DF2 made the structures and vibrations, from starts that learned potentials proposed, and r²SCAN+rVV10, optB88-vdW and RPBE are single points on those structures. optB88-vdW is close kin to rev-vdW-DF2, so their agreement shows little, and RPBE has no dispersion, so it binds large fragments too weakly. A star marks what is adsorbed. Each fragment is alone in its cell on a clean face, where a film that grows is crowded and rough. Energies are electronic, with no zero-point energy unless they say so. The slab is W24Si60, with its lowest 48 atoms held, in a cell of 1.24 nm² by 25 Å, with a dipole correction. Its k-mesh is 2×2 shifted for structures and 3×3 for energies, which are extrapolated from a Gaussian smearing of 0.2 eV. Each energy had a search for lower electronic states. rev-vdW-DF2's also tested for a magnet, and the other methods have spin only where it found one. Free molecules and solids were relaxed in rev-vdW-DF2 too, in cells and meshes of their own, and each method has one cutoff for them and the slab. Atoms count as bonded within 1.22 times the sum of their covalent radii plus 0.1 Å, and hollows of different stacking aren't told apart. Wavenumbers are with the slab held still, so by the reduced mass the stretch of a bond to one of its atoms is too low, by up to about half where that atom is much the lighter.", "search": "The learned potential PET-MAD relaxed 40 starts, which were made by docking it at random sites. It then tried 16 changes to the lowest. Another learned potential relaxed 96 more starts. DFT relaxed 4 of the proposed structures.", "known_errors": ["Against 9 binding energies of H, O and small molecules on Ru, Rh and Ir, derived from measurements, the mean absolute error was 0.33 eV (29% of the mean size) in rev-vdW-DF2, 0.49 (43%) in r²SCAN+rVV10, 0.33 (29%) in optB88-vdW and 0.29 (25%) in RPBE. In rev-vdW-DF2, all of them were too strong. RPBE's error is mostly that of NH₃ and two alkanes, which it binds too weakly or not at all. In rev-vdW-DF2, 7 differences between them of over 0.2 eV (0.61 on average) were 25% off, and 100% had the right sign. So rev-vdW-DF2 missed our pass mark (0.2 eV and 25%, with differences under 50% off and 85% right in sign). Trends between faces are barely tested. No measured case had a halogen, a precursor or a large ligand, or was on Mo or a compound.", "A random 75 early fragments were searched again, about three times as hard and from another seed. In rev-vdW-DF2 that found a state over 0.1 eV lower (3% of a mean formation energy) in 6 of them, by at most 0.8 eV. The larger ones among them had had about 50 to 65 starts on PET-MAD, where later ones have 112."], "adsorption_energy_eV": {"reaction": "C2H2(g) → C2H2*", "rev-vdW-DF2": -2.27, "r²SCAN+rVV10": -2.56, "optB88-vdW": -2.17, "RPBE": -1.59, "range": "0.97 eV, 45% of their mean size (0.39 eV without RPBE)", "signs": "agree"}, "formation_energy_eV": {"reaction": "2 CH4(g) → C2H2* + 3 H2(g)", "rev-vdW-DF2": 2.23, "r²SCAN+rVV10": 2.35, "optB88-vdW": 2.26, "RPBE": 2.95, "range": "0.72 eV, 29% of their mean size (0.12 eV without RPBE)", "signs": "agree"}, "desorption": {"about": "Whole, by detailed balance with an ideal gas, assuming that every collision sticks with no barrier, on 15 sites a nm². It may react sooner. The adsorbate's atoms vibrate harmonically on a rigid slab, with imaginary modes and those under 50 cm⁻¹ raised to that, which understates the entropy of what is loosely bound.", "°C": [200, 300, 400], "rev-vdW-DF2_zero_point_change_on_adsorbing_eV": 0.1, "free_energy_of_adsorption_at_10_Pa_eV": {"rev-vdW-DF2": [-0.97, -0.71, -0.44], "r²SCAN+rVV10": [-1.26, -0.99, -0.73], "optB88-vdW": [-0.87, -0.61, -0.34], "RPBE": [-0.29, -0.02, 0.24]}, "log10_rate_constant_per_s": {"rev-vdW-DF2": [-6.2, -2.1, 0.8], "r²SCAN+rVV10": [-9.2, -4.6, -1.3], "optB88-vdW": [-5.1, -1.2, 1.6], "RPBE": [1.2, 4.0, 6.0], "range": [10.4, 8.6, 7.3], "range_without_RPBE": [4.1, 3.4, 2.9]}}, "in_rev-vdW-DF2": {"bonded": "C to 1 Si and 1 W (×2)", "bonds_to_the_slab_Å": {"C1–Si(s)": [1.89], "C1–W(s)": [2.34], "C3–Si(s)": [1.84], "C3–W(s)": [2.33]}, "own_bonds_Å": {"C1–H2": 1.11, "C1–C3": 1.44, "C3–H4": 1.1}, "bader_charge_e": -1.74, "bader_charges_e": {"C1": -0.92, "H2": 0.03, "C3": -0.9, "H4": 0.05}, "work_function_eV": {"clean": 4.63, "with_it": 4.41}, "d_band_centre_of_the_bonded_atoms_when_clean_eV": -0.31, "largest_move_of_a_slab_atom_Å": 0.73, "wavenumbers_cm-1": "269 363 435 495 638 747 823 1057 1156 1203 2859 3023", "poses_and_their_eV_above_it_on_the_structures_mesh": [["C to 1 Si and 1 W (×2)", 0.0], ["C to 1 Si (×2)", 0.24], ["C to 1 Si and 1 W; C to 1 Si", 0.45]], "structure_Å": "C1 0.00 0.00 0.79; H2 0.73 0.41 1.52; C3 -0.30 -1.40 0.98; H4 0.31 -1.93 1.72; W(s) 0.47 -1.14 -1.20; Si(s) -0.61 1.35 -0.37; Si(s) -1.54 -2.29 -0.04"}, "run_times": ["a search for a fragment's poses with the learned potential PET-MAD (88 atoms): 138 s on 16 vCPUs (AMD EPYC).", "relaxations with a learned potential, and not DFT (88 atoms): 17 s on one shared H100.", "rev-vdW-DF2 relaxation of a slab, 5 runs (84 to 88 atoms): 26 to 231 s each on 16 vCPUs (AMD EPYC, Intel Xeon).", "rev-vdW-DF2 single point on a slab, with a search for lower electronic states, 3 runs (84 to 88 atoms): 16 to 243 s each on 16 vCPUs (AMD EPYC).", "r²SCAN+rVV10 single point on a slab, with a search for lower electronic states, 2 runs (84 to 88 atoms): 82 to 263 s each on 16 vCPUs (AMD EPYC, Intel Xeon).", "optB88-vdW single point on a slab, with a search for lower electronic states, 2 runs (84 to 88 atoms): 29 to 57 s each on 16 vCPUs (AMD EPYC, Intel Xeon).", "RPBE single point on a slab, with a search for lower electronic states, 2 runs (84 to 88 atoms): 19 to 82 s each on 16 vCPUs (AMD EPYC, Intel Xeon).", "rev-vdW-DF2 force constants of an adsorbate by finite differences in the DFT code (88 atoms): 268 s on 16 vCPUs (AMD EPYC)."]}